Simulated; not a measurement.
{"formula": "TiP2S6", "space_group": "R3", "property": "piezoelectric response", "method": {"name": "r²SCAN+rVV10, from the Berry phases and stresses of strained cells, the Born charges and the vibrations at Γ, at 0 K, with the response to a field in r²SCAN", "program": "dft", "known_error": "In our tests of r²SCAN on three crystals like wurtzite, d₃₃ was 2 to 20% from the measured one, and a soft crystal's coefficients, or those whose electrons' and atoms' parts largely cancel, can be much further off."}, "notes": ["The coefficients are the independent ones of one domain, in Voigt's notation, with x along a and y in the plane of a and b. e is for a held strain, and d for a free crystal. Both change sign in the inverted crystal.", "The remaining notes are on the crystal's structure and ground state.", "The gap in r²SCAN+rVV10 is typically 20 to 30% too narrow, by our tests."], "caution": "Some of these results are doubtful; see the notes after them.", "values": {"largest_longitudinal_e_C_per_m2": 0.05, "largest_longitudinal_d_pC_per_N": 2.4, "largest_shear_d_pC_per_N": 6.2, "size_of_hydrostatic_d_pC_per_N": 0.4, "largest_longitudinal_g_mV_m_per_N": 24.4, "largest_thickness_coupling_k2_percent": 0.1, "largest_shear_thickness_coupling_k2_percent": 0.2, "largest_clamped_film_e31f_C_per_m2": 0.08, "largest_harvesting_figure_GPa": 0.06, "e_C_per_m2": {"e11": 0.0, "e14": 0.05, "e15": 0.04, "e22": 0.03, "e31": -0.01, "e33": 0.01}, "d_pC_per_N": {"d11": -0.2, "d14": 6.2, "d15": 5.8, "d22": 0.1, "d31": -0.1, "d33": 0.5}, "elastic_constants_GPa": {"C11": 78.3, "C12": 22.0, "C13": 2.1, "C33": 30.1, "C44": 7.7, "C14": -0.4, "C15": 2.4}}, "structure": {"cell": {"a": 6.004, "c": 19.084}, "sites": [["Ti", "3a", 0, 0, 0], ["P", "3a", 0, 0, 0.2764], ["P", "3a", 0, 0, 0.3897], ["S", "9b", 0.0105, 0.3701, 0.7501], ["S", "9b", 0.0117, 0.6396, 0.5829]], "relaxed_in": "r²SCAN+rVV10", "starting_structure": "a calculated one from the Alexandria database"}, "ground_state": {"method": "r²SCAN+rVV10", "program": "dft", "energy_above_hull_meV_per_atom": 0, "magnetic_order": "none"}, "notes_on_the_results": {"notes": ["The longitudinal e is largest in size along (x, y, z) = (0.00, 0.87, 0.50), at +0.05 C/m². Of that, +0.14 comes from the electrons with the atoms held, and −0.09 from the atoms' shifts, to which the vibration at 294 cm⁻¹ (59% S and 38% Ti, by kinetic energy) gives −0.14.", "A plate's most nearly longitudinal thickness vibration has a coupling k² of up to 0.1%, with the plate's normal along (x, y, z) = (0.08, 0.51, 0.86). Along it, the static permittivity with the cell held is 8.4, and the stiffness against stretching is 28 GPa. A shear thickness vibration's k² is up to 0.2%, with the normal along (x, y, z) = (0.76, 0.65, 0.04). Its motion is along (x, y, z) = (−0.04, 0.08, 1.00), with an e of 0.04 C/m² in size and a stiffness at zero field of 7.5 GPa. The static permittivity along that normal is 15.1.", "In a film that its substrate holds in the plane, the transverse coefficient e₃₁,f, which is the charge on its faces for a stretch in the plane, is up to 0.08 C/m² in size, with the film's normal along (x, y, z) = (0.00, 0.92, 0.40). With that normal, e₃₁,f is −0.08 C/m² for a stretch along (x, y, z) = (0.68, −0.30, 0.67), against +0.01 for one across that. Of the −0.08, +0.06 comes from the electrons with the atoms held, and −0.14 from the atoms' shifts, to which the vibration at 198 cm⁻¹ (77% S, 12% P and 11% Ti, by kinetic energy) gives −0.30. The harvesting figure e₃₁,f²/ε is up to 0.06 GPa, with the normal along (x, y, z) = (−0.12, 0.79, 0.60), where the film's relative permittivity is 11.9.", "In size, the largest longitudinal d is 2.4 pC/N, along (x, y, z) = (0.26, 0.77, 0.59). The largest voltage coefficient g of a plate with electrodes on its faces, which is d over the free crystal's permittivity, both along its normal, is 24.4 mV m/N, along (x, y, z) = (0.22, 0.65, 0.73). The largest shear coefficient of any cut is 6.2 pC/N in size, with the field along (x, y, z) = (1.00, 0.00, 0.06), and the shear in the plane normal to the field. The hydrostatic coefficient, which is the polarisation that an equal pressure on all sides gives, is 0.4 pC/N in size. For a field along the polar axis, in whichever sense gives the larger result, the least of the three principal strain coefficients is −0.1 pC/N. That is no further from zero than its error of 0.8 pC/N, so its sign isn't settled.", "No total e here reaches 0.1 C/m², and two programs' values can differ by 0.02 C/m², so e and the figures that follow from it are rough."]}, "run_times": {"this_property": ["r²SCAN+rVV10 finite-difference Γ-point phonons with their ground state (9 atoms, 81 k-points): 98 s on 16 vCPUs (Intel Xeon).", "r²SCAN DFPT permittivity and Born charges with their ground state (9 atoms, 81 k-points, further k-points of its own for the field's response): 23 s on 16 vCPUs (Intel Xeon).", "r²SCAN+rVV10 single point with Berry-phase polarisation (9 atoms, 6×6×6 k-mesh): 15 s on 4 vCPUs (Intel Xeon).", "r²SCAN+rVV10 single point with Berry-phase polarisation, 4 runs (9 atoms, 6×6×6 k-mesh): 14 to 35 s each on 16 vCPUs (Intel Xeon), summing to 84 s.", "Together these used 56 vCPU-minutes."]}}